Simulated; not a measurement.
{"formula": "HgBeSe2", "space_group": "I-42d", "property": "Seebeck coefficient against doping and temperature", "of": {"carriers": "electrons"}, "method": {"name": "Boltzmann equation at a constant relaxation time, on r²SCAN's bands with spin–orbit coupling", "program": "The DFT code and BoltzTraP2 26.3.1", "known_error": "In our only tests with gaps over 1 eV in r²SCAN, on three oxides and TiCoSb, whose gaps reach 2.2 eV, it fell short of all 14 measured coefficients, typically by a third."}, "notes": ["BoltzTraP2 interpolated the bands from 166 k-points that symmetry leaves distinct, and misses further points near the edges by about 1 meV.", "Each mass is that of one parabolic band with as many electrons and the same conductivity or Seebeck coefficient.", "The values without an axis are for grains of all orientations side by side.", "While one sign of carrier conducts, the coefficient depends on how the relaxation time changes with energy, and not on its length. The second set of values has scattering in proportion to the density of states, which in doped crystals missed measurements by more, nearly always falling short, and sometimes had the wrong sign.", "Doping only moves the Fermi level in the static crystal's bands, which is crude at 10²¹ per cm³. Phonon drag and polarons are left out, and whether the crystal can be so doped or so heated isn't calculated.", "The remaining notes are on the crystal's structure and ground state.", "The gap in r²SCAN is typically 20 to 30% too narrow, by our tests."], "caution": "Some of these results are doubtful; see the notes after them.", "structure": {"cell": {"a": 5.743, "c": 10.849}, "sites": [["Hg", "4a", 0, 0, 0], ["Be", "4b", 0, 0, 0.5], ["Se", "8d", 0.3128, 0.25, 0.125]], "relaxed_in": "r²SCAN", "starting_structure": "a calculated one from the Alexandria database"}, "values": {"net_doping_per_cm3": [1e+18, 1e+19, 1e+20, 1e+21], "seebeck_coefficient_microvolt_per_K": {"300 K": [-253, -95, -27, null], "600 K": [-346, -165, -56, null], "900 K": [-406, -219, -93, null]}, "seebeck_coefficient_with_scattering_by_density_of_states_microvolt_per_K": {"300 K": [-200, -55, -3, null], "600 K": [-285, -109, -8, null], "900 K": [-338, -151, -17, null]}, "seebeck_coefficient_by_axis_microvolt_per_K": {"a": {"300 K": [-253, -95, -28, null], "600 K": [-347, -166, -58, null], "900 K": [-408, -221, -98, null]}, "c": {"300 K": [-251, -93, -24, null], "600 K": [-342, -161, -49, null], "900 K": [-400, -212, -76, null]}}, "conductivity_over_relaxation_time_1e18_per_ohm_m_s": {"300 K": [0.17, 1.6, 10, null], "600 K": [0.16, 1.5, 10, null], "900 K": [0.14, 1.3, 9.6, null]}, "conductivity_over_relaxation_time_by_axis_1e18_per_ohm_m_s": {"a": {"300 K": [0.19, 1.7, 12, null], "600 K": [0.17, 1.6, 11, null], "900 K": [0.15, 1.5, 11, null]}, "c": {"300 K": [0.15, 1.3, 8.0, null], "600 K": [0.13, 1.2, 7.7, null], "900 K": [0.11, 1.1, 7.2, null]}}, "undoped_seebeck_coefficient_microvolt_per_K": {"900 K": -474}, "undoped_seebeck_coefficient_with_scattering_by_density_of_states_microvolt_per_K": {"900 K": -718}, "undoped_seebeck_coefficient_by_axis_microvolt_per_K": {"a": {"900 K": -500}, "c": {"900 K": -408}}, "undoped_conductivity_over_relaxation_time_1e18_per_ohm_m_s": {"900 K": 0.0016}, "undoped_conductivity_over_relaxation_time_by_axis_1e18_per_ohm_m_s": {"a": {"900 K": 0.0018}, "c": {"900 K": 0.0014}}, "undoped_carriers_of_each_sign_per_cm3": {"900 K": 9600000000000000.0}, "fermi_level_above_the_conduction_band_bottom_eV": {"300 K": [0.0, 0.1, 0.39, null], "600 K": [-0.07, 0.07, 0.37, null], "900 K": [-0.17, 0.03, 0.35, null]}, "conductivity_mass_in_electron_masses": {"300 K": [0.16, 0.18, 0.27, null], "600 K": [0.18, 0.19, 0.28, null], "900 K": [0.2, 0.21, 0.29, null]}, "seebeck_mass_in_electron_masses": {"300 K": [0.15, 0.16, 0.19, null], "600 K": [0.16, 0.16, 0.2, null], "900 K": [0.17, 0.17, 0.24, null]}, "highest_power_factor_over_relaxation_time_1e10_W_per_m_K2_s": {"300 K": 1.5, "600 K": 4.1, "900 K": 13}, "doping_at_that_power_factor_per_cm3": {"300 K": 5e+18, "600 K": 2e+19, "900 K": 2e+20}, "seebeck_coefficient_at_that_power_factor_microvolt_per_K": {"300 K": -137, "600 K": -135, "900 K": -86}, "with_a_coefficient_of_at_least_100_microvolt_per_K": {"highest_power_factor_over_relaxation_time_1e10_W_per_m_K2_s": {"900 K": 7.9}, "doping_at_that_power_factor_per_cm3": {"900 K": 8e+19}, "seebeck_coefficient_at_that_power_factor_microvolt_per_K": {"900 K": -100}}, "gap_of_these_bands_eV": 1.29}, "ground_state": {"method": "r²SCAN", "program": "dft", "energy_above_hull_meV_per_atom": 30, "magnetic_order": "none"}, "notes_on_the_results": {"notes": ["The bands have a gap of 1.29 eV, against a gap of 1.37 eV without spin–orbit coupling.", "Within 0.3 eV of their bottom, the conduction bands have minima at Γ (one valley).", "The undoped values hang on the gap, and the coefficient above all on the assumption that electrons and holes have the same relaxation time. At 900 K they hold only for a perfect crystal, since a real one's defects can outnumber so few carriers. At 300 and 600 K the gap is too wide for the sums to give them.", "A null Seebeck coefficient at one doping is where the Fermi level would lie over 0.5 eV beyond the gap, which wasn't calculated.", "The highest power factor is sought among the dopings of 10¹⁷ to 10²¹ per cm³ that give the coefficient the carriers' own sign, and leave the Fermi level within 0.5 eV of the gap. At 900 K it is still rising at one of those limits. At 900 K its coefficient is under 100 μV/K in size, so the carriers' own conduction of heat would leave a poor thermoelectric."]}, "run_times": {"this_property": ["r²SCAN+SOC single point with band energies, 3 runs (8 atoms, 75 k-points): from 16 s (bands at 30 k-points) to 57 s (bands at 79 k-points) on 16 vCPUs (Intel Xeon), summing to 98 s.", "r²SCAN+SOC single point with band energies (8 atoms, 75 k-points, bands at 7 k-points): 41 s on 4 vCPUs (Intel Xeon).", "BoltzTraP2, band interpolation and Boltzmann transport (8 atoms, 12 bands, 166 irreducible k-points): 9 s on 4 vCPUs (AMD EPYC).", "BoltzTraP2, band interpolation and search for valleys (8 atoms, 12 bands, 166 irreducible k-points): 7 s on 4 vCPUs (AMD EPYC).", "Together these used 30 vCPU-minutes."]}}